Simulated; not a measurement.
{"material": "amorphous SiO₂/largely crystalline HfO₂ with an oxide layer of 50% Ga and 50% Yb", "family": "dipole layers between amorphous silica and largely crystalline hafnia", "design": {"dopant": "Ga", "codopant": "Yb", "share": 50}, "added_cations_1e14_per_cm2": {"Ga": 3.63, "Yb": 3.63}, "method": "Learned potentials made this structure. NEP89 quenched the two films, and PET-MAD relaxed them, and then, with every mass set to 25 u, melted the middle of the stack at 5000 K, held it at 3200 K for 4.5 ps, cooled it to 1400 K in 9 ps and then to 100 K, and relaxed it. r²SCAN in VASP at 420 eV (PAW, Γ point, dipole correction) then relaxed it for up to 12 steps, towards 0.12 eV/Å. Atoms tagged 0 stayed where the potentials put them, and those tagged 2 moved as one body. A threshold shift is the vacuum step of a blank, which is the same stack with a layer of HfO₂, less this stack's. The learned potential is poor for open 4f shells, so it melted Lu in place of Yb, and only the DFT relaxation tells the two apart. There Yb is trivalent, with its 4f electrons held in the core, so their levels are left out of the gap. Our DFT code has no PAW file of Eu, Gd or Yb with 4f in the core, so VASP calculated these cells. The undoped ones are our DFT code's.", "check_against_measurements": "This method missed its check: for six elements, differences between mean shifts were 0.32 V off, where 0.25 was allowed and predicting no change gives 0.44. That supports a large change's direction, and not its size. The other quantities are unchecked. No measured shift was compared for Ga. No measured shift was compared for Yb.", "limits": "There is no silicon channel, gate metal or fixed charge, and the layer was put at the interface by hand. The potentials have no explicit long-range electrostatics. PET-MAD's energies favour large dipoles more than r²SCAN's do, so it probably exaggerates differences between layers. The slab's free faces can set its gap. The melt's height is fixed by an assumed volume for each oxide, which the added thickness mostly repeats.", "note": "This is one small glass. Its step scatters from glass to glass by 0.6 to 1.2 V, depending on the layer, so only the mean of many is a prediction. A state's shares are of its weight inside VASP's PAW spheres, and another division would give other shares.", "zero_of_the_shifts": "The blank only adds HfO₂ to HfO₂, which should shift nothing, yet its vacuum step lies 0.26 ± 0.05 V from that of the stack with no layer, for an unknown cause. So the zero of these shifts is unsure by about that much, and those from the blank were mostly more negative than the measured ones.", "threshold_shift_of_all_cells_V": {"mean": 0.029, "standard_error": 0.077, "cells": 128, "mean_from_the_stack_with_no_layer": 0.294}, "r2SCAN": {"vacuum_step_hafnia_less_silica_eV": -0.893, "slab_gap_eV": 4.156, "highest_filled_state_shares": {"O": 0.92, "Si": 0.0, "Hf": 0.05, "Ga": 0.01, "Yb": 0.03}, "lowest_empty_state_shares": {"O": 0.34, "Si": 0.02, "Hf": 0.33, "Ga": 0.18, "Yb": 0.13}, "threshold_shift_V": -1.106, "largest_force_left_eV_per_angstrom": 0.283, "dopants": {"Ga": {"effective_coordination_number": 3.82, "oxygen_bond_angstrom": 1.865, "share_of_its_oxygens_on_Si": 0.07, "share_of_its_oxygens_on_Hf": 0.79}, "Yb": {"effective_coordination_number": 4.73, "oxygen_bond_angstrom": 2.201, "share_of_its_oxygens_on_Si": 0.25, "share_of_its_oxygens_on_Hf": 0.75}}, "Si_O_Si_bridges": 45, "oxygens_on_one_Si": 6, "O_O_bonds": 0}, "HSE06_on_that_structure": {"slab_gap_eV": 5.213}, "structure_from_the_learned_potentials": {"cell_angstrom": [10.5, 10.5, 28.0], "elements": "O O O O Si O O Si O O O Si O O Si O O Si O O O O O O O O O O Si O Si O Si O O Si O Si O O O O Si O Si O O Si O O Si Si Si O O Si O O O O O Si Si O Si Si O Si Si Si O O O O O O O O O O O Hf Hf O Hf Hf O O O O O O O O O O O O O Hf O Hf O Hf O O O Hf O O O O Hf O O O O O Hf O Hf O Hf Hf Hf Hf Hf Hf Hf Hf O O O Hf Hf O O Hf O O O Hf O Hf Ga O O O O Ga O Ga O Yb O Yb O Yb O Ga O O Yb O", "tags": "10111101010011110011001101001001100010001001010101010111000000010100100111211111222121211122212122222212121112221111221211211111212212222222111211111111111111111111", "positions_angstrom": [[1.122, 2.014, 9.651], [8.316, 8.392, 5.233], [4.201, 3.875, 15.56], [1.554, 0.048, 11.966], [2.453, 0.553, 13.237], [8.898, 5.398, 12.58], [6.318, 6.711, 5.054], [4.579, 2.211, 11.548], [1.421, 1.264, 5.308], [6.271, 10.406, 10.272], [6.534, 1.057, 5.733], [5.37, 5.598, 5.746], [4.007, 9.381, 10.083], [4.475, 5.073, 9.277], [8.588, 8.907, 11.277], [9.075, 3.522, 15.049], [9.181, 1.003, 5.374], [1.27, 0.757, 8.605], [8.024, 10.202, 12.067], [10.283, 2.55, 11.971], [0.269, 9.429, 5.509], [5.67, 9.144, 5.541], [7.819, 7.586, 11.797], [3.189, 7.36, 8.904], [2.613, 5.385, 7.349], [6.594, 5.359, 11.026], [7.86, 4.992, 7.91], [8.038, 2.604, 7.091], [4.987, 5.239, 10.795], [3.978, 0.631, 5.509], [2.709, 4.539, 5.965], [9.005, 6.055, 10.012], [3.497, 7.877, 10.401], [3.137, 3.019, 6.262], [5.168, 0.045, 7.806], [8.206, 8.943, 8.133], [1.147, 9.885, 9.483], [0.126, 0.5, 5.892], [1.202, 4.577, 5.373], [2.591, 0.856, 7.678], [3.518, 1.639, 12.641], [9.595, 8.329, 7.554], [6.825, 8.054, 5.816], [4.328, 6.714, 11.22], [2.78, 1.459, 6.177], [4.326, 1.524, 10.066], [8.992, 4.563, 5.571], [8.024, 6.039, 11.344], [10.44, 6.802, 5.58], [5.503, 9.636, 12.791], [10.389, 5.257, 6.053], [1.109, 9.357, 11.014], [3.793, 6.082, 8.19], [10.192, 8.715, 11.511], [9.525, 3.584, 9.589], [6.439, 0.084, 11.899], [3.939, 5.173, 5.077], [8.042, 10.459, 7.568], [7.034, 8.044, 7.444], [0.086, 0.824, 7.504], [4.993, 6.322, 7.146], [9.786, 8.22, 5.939], [7.77, 4.099, 6.561], [8.352, 8.966, 9.701], [9.235, 4.966, 8.78], [4.905, 0.1, 9.434], [6.305, 4.276, 5.902], [5.329, 0.082, 6.183], [0.316, 3.171, 10.529], [7.97, 1.132, 6.456], [10.423, 5.112, 7.688], [2.053, 8.005, 11.176], [4.716, 0.058, 19.264], [4.742, 3.866, 19.228], [5.87, 7.126, 22.892], [1.883, 0.276, 18.201], [0.897, 4.498, 13.912], [2.298, 5.583, 17.167], [7.239, 0.284, 18.865], [7.064, 2.362, 16.926], [8.633, 1.875, 21.129], [1.913, 8.872, 22.518], [4.499, 0.123, 21.419], [5.22, 9.092, 17.079], [9.746, 3.625, 21.418], [6.245, 5.471, 18.846], [5.911, 5.37, 20.936], [1.112, 4.529, 10.914], [7.319, 3.612, 19.11], [2.646, 8.651, 17.139], [8.312, 7.121, 22.944], [3.06, 0.122, 22.942], [3.384, 5.373, 21.13], [7.345, 7.19, 18.969], [0.619, 7.125, 22.89], [9.075, 6.475, 15.332], [5.87, 3.622, 22.893], [0.662, 8.871, 20.933], [3.06, 3.622, 22.946], [1.912, 5.372, 22.518], [8.311, 0.122, 22.942], [7.165, 8.872, 22.519], [4.782, 7.197, 19.261], [1.913, 1.87, 22.518], [4.512, 2.0, 17.487], [0.661, 5.373, 20.932], [10.141, 10.46, 19.308], [0.885, 8.777, 18.719], [1.94, 3.414, 18.537], [3.383, 1.874, 21.129], [8.635, 8.872, 21.129], [8.632, 5.374, 21.128], [8.798, 7.002, 17.432], [9.977, 3.613, 19.313], [4.544, 3.843, 11.536], [9.99, 7.114, 19.214], [8.311, 3.624, 22.946], [5.911, 1.864, 20.936], [4.972, 9.282, 14.716], [0.66, 1.864, 20.934], [3.628, 3.911, 17.525], [2.009, 7.098, 19.171], [7.163, 1.871, 22.52], [6.373, 9.008, 18.743], [3.758, 10.479, 17.48], [0.923, 5.284, 18.862], [0.555, 1.729, 18.781], [0.036, 2.72, 13.9], [4.498, 3.624, 21.422], [6.176, 1.924, 18.816], [3.06, 7.122, 22.943], [5.911, 8.87, 20.936], [10.127, 5.191, 17.341], [9.749, 0.124, 21.417], [7.163, 5.372, 22.52], [3.383, 8.873, 21.129], [0.62, 3.624, 22.888], [4.498, 7.124, 21.419], [5.87, 0.124, 22.892], [0.619, 0.123, 22.89], [7.56, 5.337, 17.238], [8.68, 3.543, 17.506], [0.153, 8.031, 16.924], [9.749, 7.123, 21.417], [8.217, 9.994, 15.756], [1.462, 1.346, 14.253], [9.985, 2.051, 17.202], [6.491, 4.619, 14.508], [4.861, 7.288, 14.848], [8.227, 5.108, 14.472], [7.903, 8.795, 17.091], [3.457, 7.102, 17.92], [4.166, 0.503, 15.556], [0.719, 5.883, 15.583], [9.793, 10.181, 15.01], [1.053, 9.081, 15.199], [2.92, 9.654, 13.945], [0.61, 5.996, 12.353], [1.053, 7.297, 14.07], [5.162, 5.559, 15.341], [4.853, 5.694, 17.27], [6.028, 1.672, 12.151], [5.614, 2.146, 15.432], [6.659, 0.058, 15.046]]}, "structure_after_r2SCAN": {"cell_angstrom": [10.5, 10.5, 28.0], "elements": "O O O O Si O O Si O O O Si O O Si O O Si O O O O O O O O O O Si O Si O Si O O Si O Si O O O O Si O Si O O Si O O Si Si Si O O Si O O O O O Si Si O Si Si O Si Si Si O O O O O O O O O O O Hf Hf O Hf Hf O O O O O O O O O O O O O Hf O Hf O Hf O O O Hf O O O O Hf O O O O O Hf O Hf O Hf Hf Hf Hf Hf Hf Hf Hf O O O Hf Hf O O Hf O O O Hf O Hf Ga O O O O Ga O Ga O Yb O Yb O Yb O Ga O O Yb O", "tags": "10111101010011110011001101001001100010001001010101010111000000010100100111211111222121211122212122222212121112221111221211211111212212222222111211111111111111111111", "positions_angstrom": [[1.084, 1.989, 9.653], [8.316, 8.392, 5.233], [4.325, 4.015, 15.006], [1.53, 0.064, 11.949], [2.606, 0.651, 13.07], [9.029, 5.452, 12.322], [6.318, 6.711, 5.054], [4.671, 2.362, 11.418], [1.421, 1.264, 5.308], [6.412, 10.664, 10.152], [6.534, 1.057, 5.733], [5.37, 5.598, 5.746], [4.1, 9.512, 10.071], [4.452, 5.085, 9.28], [8.632, 8.956, 11.246], [9.047, 3.741, 14.728], [9.181, 1.003, 5.374], [1.27, 0.757, 8.605], [8.147, 10.316, 11.968], [10.415, 2.57, 12.05], [0.269, 9.429, 5.509], [5.67, 9.144, 5.541], [7.851, 7.646, 11.78], [3.316, 7.454, 8.836], [2.613, 5.385, 7.349], [6.682, 5.463, 10.831], [7.86, 4.992, 7.91], [8.038, 2.604, 7.091], [5.071, 5.348, 10.74], [3.978, 0.631, 5.509], [2.709, 4.539, 5.965], [9.076, 6.187, 9.878], [3.606, 7.99, 10.333], [3.137, 3.019, 6.262], [5.168, 0.045, 7.806], [8.206, 8.943, 8.133], [1.183, 9.873, 9.437], [0.126, 0.5, 5.892], [1.202, 4.577, 5.373], [2.591, 0.856, 7.678], [3.533, 1.764, 12.383], [9.595, 8.329, 7.554], [6.825, 8.054, 5.816], [4.451, 6.834, 11.145], [2.78, 1.459, 6.177], [4.443, 1.698, 9.933], [8.992, 4.563, 5.571], [8.088, 6.145, 11.197], [10.44, 6.802, 5.58], [5.598, 9.668, 12.439], [10.389, 5.257, 6.053], [1.155, 9.365, 10.968], [3.793, 6.082, 8.19], [10.229, 8.714, 11.414], [9.51, 3.627, 9.667], [6.577, 0.24, 11.785], [3.939, 5.173, 5.077], [8.042, 10.459, 7.568], [7.034, 8.044, 7.444], [0.086, 0.824, 7.504], [4.993, 6.322, 7.146], [9.786, 8.22, 5.939], [7.77, 4.099, 6.561], [8.302, 8.962, 9.691], [9.235, 4.966, 8.78], [4.988, 0.225, 9.404], [6.305, 4.276, 5.902], [5.329, 0.082, 6.183], [0.334, 3.154, 10.569], [7.97, 1.132, 6.456], [10.423, 5.112, 7.688], [2.138, 8.049, 11.06], [4.965, 0.308, 18.672], [4.987, 4.085, 18.663], [6.124, 7.382, 22.268], [2.136, 0.59, 17.644], [0.956, 4.559, 13.758], [2.568, 5.827, 16.643], [7.475, 0.461, 18.293], [7.391, 2.427, 16.356], [8.887, 2.131, 20.506], [2.167, 9.128, 21.894], [4.753, 0.379, 20.795], [5.387, 9.327, 16.513], [10.0, 3.881, 20.795], [6.486, 5.662, 18.248], [6.165, 5.625, 20.312], [1.208, 4.501, 10.779], [7.537, 3.83, 18.478], [2.836, 8.941, 16.642], [8.566, 7.377, 22.321], [3.314, 0.378, 22.319], [3.638, 5.629, 20.507], [7.558, 7.395, 18.381], [0.873, 7.38, 22.266], [9.271, 6.757, 14.846], [6.124, 3.878, 22.27], [0.916, 9.127, 20.31], [3.314, 3.878, 22.322], [2.166, 5.628, 21.894], [8.565, 0.378, 22.319], [7.419, 9.127, 21.896], [5.021, 7.459, 18.646], [2.167, 2.126, 21.895], [4.809, 2.239, 16.917], [0.915, 5.629, 20.308], [10.381, 10.774, 18.669], [1.125, 9.052, 18.152], [2.196, 3.688, 18.022], [3.637, 2.13, 20.506], [8.889, 9.128, 20.506], [8.886, 5.63, 20.504], [9.018, 7.27, 16.89], [10.194, 3.796, 18.682], [4.666, 3.979, 11.535], [10.226, 7.414, 18.639], [8.565, 3.88, 22.322], [6.165, 2.12, 20.313], [5.064, 9.394, 14.335], [0.914, 2.12, 20.31], [3.87, 4.102, 16.983], [2.228, 7.351, 18.596], [7.417, 2.127, 21.897], [6.574, 9.205, 18.169], [3.963, 10.767, 16.919], [1.191, 5.546, 18.298], [0.817, 2.022, 18.158], [0.138, 2.709, 14.034], [4.752, 3.88, 20.799], [6.44, 2.113, 18.226], [3.314, 7.378, 22.32], [6.165, 9.126, 20.312], [10.35, 5.494, 16.842], [10.003, 0.379, 20.793], [7.417, 5.628, 21.897], [3.637, 9.128, 20.505], [0.874, 3.88, 22.264], [4.752, 7.38, 20.796], [6.124, 0.38, 22.268], [0.873, 0.379, 22.266], [7.814, 5.547, 16.649], [8.91, 3.788, 16.894], [0.313, 8.374, 16.378], [10.003, 7.379, 20.793], [8.294, 10.42, 15.373], [1.679, 1.334, 14.199], [10.522, 2.514, 16.385], [6.607, 4.836, 13.955], [4.882, 7.425, 14.423], [8.332, 5.352, 14.142], [8.056, 9.026, 16.528], [3.68, 7.362, 17.335], [4.336, 0.759, 15.003], [0.967, 6.146, 15.147], [9.863, 10.783, 14.628], [1.04, 9.398, 14.646], [3.097, 9.692, 13.631], [0.672, 6.012, 12.086], [1.149, 7.525, 13.623], [5.235, 5.69, 14.776], [5.101, 5.823, 16.718], [6.084, 1.807, 12.131], [5.85, 2.327, 14.83], [6.768, 0.275, 14.484]]}, "run_times": ["melt and quench of 2 cells with the learned potential PET-MAD, 64 runs (164 atoms): 2,583 to 5,877 s each on 4 vCPUs (AMD EPYC, Intel Xeon).", "r²SCAN relaxation in VASP, 128 runs (164 atoms): 961 to 6,635 s each on 16 vCPUs (AMD EPYC, Intel Xeon).", "HSE06 single point in VASP, 4 runs (164 atoms): 1,147 to 1,885 s each on 16 vCPUs (AMD EPYC, Intel Xeon)."]}